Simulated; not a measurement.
{"formula": "BaAg2GeS4", "space_group": "I222", "property": "dielectric response", "method": {"name": "r²SCAN perturbation theory, at 0 K", "program": "dft", "known_error": "In our tests against measurements, in r²SCAN, electronic permittivities over 5, in transition metals' compounds, were typically 16% too high (12 crystals), and static ones under 20 in those compounds were 13% off (10, mostly measured at room temperature)."}, "notes": ["In our tests on crystals that have gaps under 1.5 eV and no Pb or Bi, the electronic permittivity was up to 40% off.", "The indices and the reflectance, at normal incidence, hold well below the gap and above the vibrations, and the polarisability is by Clausius and Mossotti's relation. A single permittivity is a mean over directions, and the single index and the reflectance follow from the mean electronic permittivity. The principal indices are listed lowest first, and the birefringence is their spread.", "Tensors have x along a and y in the plane of a and b, and a Born tensor is that of the atom at its site's listed position, with a row for each direction of the field.", "The listed frequencies are harmonic, at Γ and transverse, with each degenerate set given once. Stability away from Γ wasn't calculated.", "The static permittivity is for a cell that keeps its shape, so it leaves out any part from a piezoelectric strain.", "The remaining notes are on the crystal's structure and ground state.", "r²SCAN puts Cu's and Ag's filled d levels too high, so such a compound's gap is typically 0.6 to 1.1 eV too narrow, and can close."], "caution": "Some of these results are doubtful; see the notes after them.", "structure": {"cell": {"a": 6.743, "b": 7.038, "c": 8.059}, "sites": [["Ag", "4i", 0, 0, 0.3063], ["Ba", "2b", 0.5, 0, 0], ["Ge", "2d", 0, 0.5, 0], ["S", "8k", 0.1896, 0.315, 0.1577]], "relaxed_in": "r²SCAN", "starting_structure": "a calculated one from the Open Quantum Materials Database"}, "values": {"static_permittivity": 11.7, "electronic_permittivity": 5.89, "ionic_permittivity": 5.84, "refractive_index": 2.43, "principal_refractive_indices": [2.322, 2.445, 2.509], "birefringence": 0.188, "reflectance_below_the_gap": 0.173, "electronic_polarisability_Å3_per_formula_unit": 28.3, "static_permittivity_tensor": [[10.6, 0, 0], [0, 14.6, 0], [0, 0, 10.0]], "electronic_permittivity_tensor": [[6.3, 0, 0], [0, 5.98, 0], [0, 0, 5.39]], "born_charges_e": [{"site": "Ag", "mean": 1.02, "tensor": [[1.18, 0.1, 0], [0.2, 1.25, 0], [0, 0, 0.63]]}, {"site": "Ba", "mean": 2.81, "tensor": [[2.42, 0, 0], [0, 2.98, 0], [0, 0, 3.03]]}, {"site": "Ge", "mean": 2.85, "tensor": [[3.04, 0, 0], [0, 2.45, 0], [0, 0, 3.05]]}, {"site": "S", "mean": -1.92, "tensor": [[-1.95, 0.53, -0.13], [0.36, -1.98, 0.31], [-0.05, 0.36, -1.84]]}], "infrared_active_frequencies_cm-1": [48, 55, 55, 58, 73, 103, 111, 135, 159, 168, 209, 228, 258, 264, 373, 382, 384], "permittivity_that_each_adds": [0.0, 0.1, 0.39, 0.48, 1.63, 0.27, 0.8, 0.34, 0.17, 0.1, 0.32, 0.15, 0.29, 0.26, 0.16, 0.21, 0.16], "other_optical_frequencies_cm-1": [48, 183, 233, 357], "highest_polar_longitudinal_frequency_cm-1": 404}, "ground_state": {"method": "r²SCAN", "program": "dft", "energy_above_hull_meV_per_atom": 0, "magnetic_order": "none"}, "notes_on_the_results": {"notes": ["The k-mesh may be coarse for the vibrations. It wasn't refined further, since a small error in their forces would change the static permittivity by under 4%.", "The least direct gap is only 1.16 eV in r²SCAN, whose gaps are usually too narrow, so the electronic permittivity and the figures that grow with it may be too large. In our tests r²SCAN's ε∞ was 7% above measurement in GaAs, but 29% in Cu₂O, whose band edge has d states.", "Of the 5.84 that the ions add to the mean permittivity, 1.63 comes from the vibration at 73 cm⁻¹ (kinetic energy 44% Ag, 27% Ba and 23% S), 0.80 from that at 111 cm⁻¹ (44% Ba, 27% Ge and 27% S) and 0.48 from that at 58 cm⁻¹ (53% Ag, 28% Ba and 15% S). The lowest vibration that adds 0.1 or more is at 55 cm⁻¹ (59% Ag and 28% Ba), and adds 0.10. The polar vibrations' mean frequency, weighted by what each adds and taken over inverse squares, is 88 cm⁻¹.", "The lowest optical vibration's kinetic energy is 100% Ag, and the highest one's 70% S and 29% Ge."]}, "run_times": {"this_property": ["r²SCAN DFPT Γ-point phonons, permittivity and Born charges with their ground state (8 atoms, 5×5×5 k-mesh, further k-points of its own for the field's response): 88 s on 16 vCPUs (Intel Xeon)."]}}